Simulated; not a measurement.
{"reaction": "[Fe(CN)₅(H₂O)]³⁻ + CN⁻ ⇌ [Fe(CN)₆]⁴⁻ + H₂O", "what": "Binding of CN⁻, to give Fe(II) with 6 × cyanide, at a net charge of −4", "ligand": {"name": "cyanide", "as_a_neutral_molecule": "HCN", "SMILES_without_its_movable_protons,_and_with_its_donors_numbered": "[C-:1]#[N:2]"}, "about": "An equilibrium in water at 25 °C and infinite dilution, of the sort that decides what wet etches, cleans and polishes dissolve and keep in solution. A complex here has one central atom, and is given in its lowest form found, with whatever number of bound waters that has. Ions and ligands are crossed to fill series, so many of these species would really precipitate, polymerise or react further, or form too slowly to be seen, and none of that is considered.", "series": ["Binding of CN⁻, to give M(II) with 6 × cyanide, at a net charge of −4", "Binding of L, with a charge of −1, to give Fe(II) with 6 × L, at a net charge of −4", "Binding of CN⁻, to give Fe(II) with n × cyanide, at a net charge of +2 − n"], "method": {"solvent": "There are two models of the water, both inside a continuum. The fuller one gives each solute 12 explicit outer waters, beyond any that are bound to its centre. The other has no outer waters. The continuum has no hydrogen bonds, and hydrates small or highly charged ions too weakly, so without outer waters a reaction that neutralises charge is often too favourable by many powers of ten.", "structures": "The learned potential OrbMol-v2, with a cheap continuum and corrections from DFT, searched the number of bound waters, the donors, the protons' places, the shape and the conformation. The lowest forms were then relaxed in B3LYP-D4 by PySCF, in C-PCM water with SMD's radii, with def2-SVP on H to F, def2-TZVP on heavier atoms (less the main groups' f functions), and diffuse functions on N, chalcogens and halogens. They were ranked by their free energy in ωB97M-V, the main method, less 8 kJ/mol for each bound water, which is our estimate of its gain from outer waters. The lowest was given outer waters, as were any close second and any likely form with one or two more bound waters, which may last only among outer ones. The lowest of those was then taken, by that method and the potential's vibrations, or by DFT's own where those were in doubt. It's used in every method. The model with no outer waters uses the form from which that cluster was begun, which needn't be its own lowest. Except under its clusters, a species is described below as it is with no outer waters.", "outer_waters": "The learned potential searched about 250 arrangements of the outer waters on that form, and B3LYP-D4 relaxed the whole of the likeliest cluster in which the solute keeps its protons and ligands. Its vibrations are from one-sided differences of DFT's forces, less the potential's estimate of their anharmonic error. A solute X has the chemical potential of X(H₂O)₁₂, less that of (H₂O)₁₂ at a twelfth of the liquid's concentration. One minimum so stands for the liquid's many arrangements. Bound waters may come off as it relaxes, which leaves more than 12 outer ones, and those further ones are subtracted at water's own chemical potential. The solute's conformation isn't searched again among the waters, so it may keep an inner hydrogen bond that they would really open. A free ligand, or an ion with only water's ligands, usually has the mean of two or three independent searches. Any CCSD(T) value with outer waters is ωB97M-V's, plus what CCSD(T) changes in the reaction without them, in which each proton is for this counted as H₃O⁺ less H₂O. There is none if a species has another form among the waters.", "free_energies": "All methods share the terms for nuclear motion: a rigid rotor with B3LYP-D4's unscaled harmonic vibrations, from differences of its forces, with Grimme's free-rotor entropy for modes under about 100 cm⁻¹. Small imaginary wavenumbers, which waters' nearly free turns often give, count as real. The terms include the spin's multiplicity and the symmetry number, which for a complex and its clusters is that of its donors on the nearest ideal polyhedron, halved if it's chiral and its ligand isn't. A linear complex has the whole molecule's, if that is larger. Other forms, conformers and orbital degeneracy aren't counted. Solutes are at 1 mol/L, and water is the pure liquid.", "stand_ins": "So it searched again, with a closed-shell element standing in for the centre, for the forms and outer waters of [Fe(CN)₅(H₂O)]³⁻, and for the forms and outer waters of [Fe(CN)₆]⁴⁻. DFT relaxed both results with the real element, and the second was taken if it was clearly lower or a new form.", "energies": "Final energies are single points by PySCF, in the def2-TZVPD basis with density fitting, in SMD's continuum of water at 25 °C, with SMD18's radii for Br and I and at least 2 Å for each metal. Elements past Kr have def2's scalar-relativistic core potentials, and there is no other relativity, no spin–orbit coupling and no counterpoise correction. The second continuum is C-PCM, with 1.2 times the van der Waals radii (1.32 Å for H, and at least 2.4 Å for metals) and no surface tensions. The values in a vacuum are on the same structures. There most ions with two or more negative charges don't bind their last electrons, which only the basis holds in.", "water": "With outer waters, a water molecule's chemical potential is the step from (H₂O)₁₂ to (H₂O)₁₃, by the means of about 16 searches of each. Without them, it's that of one molecule in the continuum, at 55.34 mol/L.", "properties": "Charges, spins and Wiberg's bond orders are of ωB97M-V's orbitals in SMD, in intrinsic atomic orbitals that are built on the free atoms' Hartree–Fock orbitals. The frontier levels are that calculation's too, where the lowest empty one is often a diffuse state, and the dipole is about the centre of mass.", "tests": "Of 464 species that were searched again with twice the starts, 13 came out over 14 kJ/mol lower with outer waters, which is 2.5 powers of ten in a constant, and 13 as much higher. The largest fall was 25 kJ/mol. Of 925 searches of outer waters on ions that had several, 1 ended over 25 kJ/mol above their middle one, or the lower of two. Such a stray is left out, but wouldn't be noticed in a complex with a ligand, which nearly always has only one. In 189 reactions with no outer waters, ωB97M-V/def2-QZVPPD was 2.9 kJ/mol from the main method on average (4.2% of their free energies' mean size). In 189 reactions with no outer waters, ωB97M-V by Psi4 was 0.9 kJ/mol from the main method on average (1.3% of their free energies' mean size).", "runs": "The runs below include those on rival forms, whose warnings needn't apply to the forms that are used."}, "results": [{"model": "with 12 outer waters", "equation": "[Fe(CN)₅(H₂O)]³⁻ + CN⁻ ⇌ [Fe(CN)₆]⁴⁻ + H₂O", "known_error": "Against 553 binding constants that were measured, or follow from measured constants, ωB97M-V's values with 12 outer waters were 2.5 powers of ten off on average (50% of their mean size), with a mean error of +1.8. The other methods' average misses were: PBE0-D3(BJ) 3.3, r²SCAN-D4 2.9, CCSD(T) 2.5 (on 131). Between like-charged cases that differ only in the ion or the ligand, the 2741 changes were off by 67% of their measured mean size, and 92% of the 1754 of a power of ten or more had the right sign. Within one oxidation state, the 2708 changes were off by 67% of their measured mean size, and 92% of the 1736 of a power of ten or more had the right sign. The check of ωB97M-V, whose marks were 2 powers of ten, 50% and 85%, was missed. For the 270 with a ligand that we class, like this one, as binding by one donor, the mean error was +0.3, with a standard deviation of 1.9. For the 8 with this ion, the mean error was +4.6, with a standard deviation of 3.8. For the 3 with this ligand, the mean error was +0.3. Too few have this case's charges to give an error for those.", "scatter": "Independent searches of one solute's outer waters scatter by about 6 kJ/mol, which here is a standard deviation of about 1.5 in the value.", "log₁₀ K of binding": {"ωB97M-V": 6.7, "PBE0-D3(BJ)": 9.9, "r²SCAN-D4": 10.2}, "agreement": "The 3 methods agree in sign, and span 3.5, or 52% of ωB97M-V's value. They share the structures and the model of the water, whose errors aren't in that spread."}, {"model": "with no outer waters", "equation": "[Fe(CN)₅(H₂O)]³⁻ + CN⁻ ⇌ [Fe(CN)₆]⁴⁻ + H₂O", "known_error": "Against 553 binding constants that were measured, or follow from measured constants, ωB97M-V's values with no outer waters were 9.3 powers of ten off on average (185% of their mean size), with a mean error of +9.3. The other methods' average misses were: PBE0-D3(BJ) 10.0, r²SCAN-D4 10.1, LC-ωPBE-D3(BJ) 10.4, CCSD(T) 9.1 (on 188). Between like-charged cases that differ only in the ion or the ligand, the 2741 changes were off by 121% of their measured mean size, and 93% of the 1754 of a power of ten or more had the right sign. Within one oxidation state, the 2708 changes were off by 120% of their measured mean size, and 93% of the 1736 of a power of ten or more had the right sign. The check of ωB97M-V, whose marks were 2 powers of ten, 50% and 85%, was missed. For the 270 with a ligand that we class, like this one, as binding by one donor, the mean error was +6.9, with a standard deviation of 5.1. For the 8 with this ion, the mean error was +8.9, with a standard deviation of 8.7. For the 3 with this ligand, the mean error was +0.2. Too few have this case's charges to give an error for those.", "log₁₀ K of binding": {"ωB97M-V": 9.0, "PBE0-D3(BJ)": 12.4, "r²SCAN-D4": 13.1, "LC-ωPBE-D3(BJ)": 12.9}, "agreement": "The 4 methods agree in sign, and span 4.1, or 46% of ωB97M-V's value. They share the structures and the model of the water, whose errors aren't in that spread.", "in_another_continuum": {"ωB97M-V in C-PCM": 6.4}}], "free_energy's_parts_kJ_per_mol": {"ωB97M-V energy in a vacuum": 732.1, "ωB97M-V SMD solvation": -801.3, "B3LYP-D4 nuclear motion, with spin and symmetry": 18.0, "total with no outer waters": -51.2, "ωB97M-V change to the model with outer waters": 13.2, "total with 12 outer waters": -38.1}, "species": [{"species": "[Fe(CN)₅(H₂O)]³⁻", "spin": "singlet", "spins_tried": ["quintet", "singlet"], "coordination_number": 6, "shape": "octahedral", "opposite_each_other": ["C of CN and C of CN", "C of CN and C of CN", "C of CN and H₂O"], "bonds_to_the_centre": [{"donor": "C of CN", "B3LYP-D4_lengths_Å": [1.9, 1.951, 1.951, 1.952, 1.952], "ωB97M-V_bond_orders": [0.64, 0.49, 0.49, 0.49, 0.49]}, {"donor": "H₂O", "B3LYP-D4_lengths_Å": [2.175], "ωB97M-V_bond_orders": [0.15]}], "ωB97M-V_charges_e": {"Fe": 0.66, "CN, on average": -0.76, "H₂O": 0.12}, "most_positive_proton": {"on": "O", "ωB97M-V_charge_e": 0.422, "B3LYP-D4_bond_length_Å": 0.97}, "ωB97M-V_levels_eV": {"highest filled": -8.011, "lowest empty": 1.087}, "ωB97M-V_dipole_D": 10.98, "ωB97M-V_SMD_solvation_energy_kJ_per_mol": -1540.5, "B3LYP-D4_zero_point_energy_kJ_per_mol": 172.3, "symmetry_number": 4, "searched": {"relaxations by the learned potential": 3696, "constitutions ranked by DFT": 136, "forms that DFT began to relax": 44}, "other_forms": [{"form": "[Fe(CN)₅]³⁻", "spin": "singlet", "shape": "square pyramidal", "donors": {"C of CN": 5}, "free_energy_above_it_with_no_outer_waters_kJ_per_mol": {"ωB97M-V": 30.0, "PBE0-D3(BJ)": 18.5, "r²SCAN-D4": 29.6, "LC-ωPBE-D3(BJ)": 21.7}}, {"form": "[Fe(CN)₅]³⁻", "spin": "quintet", "shape": "trigonal bipyramidal", "donors": {"C of CN": 5}, "free_energy_above_it_with_no_outer_waters_kJ_per_mol": {"ωB97M-V": 44.2, "PBE0-D3(BJ)": 41.1, "r²SCAN-D4": 138.8, "LC-ωPBE-D3(BJ)": 71.2}}], "its_clusters_with_outer_waters": [{"hydrogen_bonds_given_to_the_outer_waters": 2, "hydrogen_bonds_taken_from_them": 12, "ωB97M-V_charge_on_them_e": -0.53, "B3LYP-D4_bonds_to_the_centre_Å": {"C of CN": [1.897, 1.927, 1.936, 1.938, 1.941], "H₂O": [2.159]}, "ωB97M-V_chemical_potential_less_that_with_no_outer_waters_kJ_per_mol": -50.6}]}, {"species": "CN⁻", "spin": "singlet", "ωB97M-V_most_negative_donor's_charge_e": -0.61, "ωB97M-V_levels_eV": {"highest filled": -9.935, "lowest empty": 2.224}, "ωB97M-V_dipole_D": 0.54, "ωB97M-V_SMD_solvation_energy_kJ_per_mol": -266.2, "B3LYP-D4_zero_point_energy_kJ_per_mol": 12.9, "symmetry_number": 1, "searched": {"relaxations by the learned potential": 88, "constitutions ranked by DFT": 1, "forms that DFT began to relax": 4}, "its_clusters_with_outer_waters": [{"hydrogen_bonds_given_to_the_outer_waters": 0, "hydrogen_bonds_taken_from_them": 3, "ωB97M-V_charge_on_them_e": -0.23, "ωB97M-V_chemical_potential_less_that_with_no_outer_waters_kJ_per_mol": -8.0}, {"hydrogen_bonds_given_to_the_outer_waters": 0, "hydrogen_bonds_taken_from_them": 3, "ωB97M-V_charge_on_them_e": -0.22, "ωB97M-V_chemical_potential_less_that_with_no_outer_waters_kJ_per_mol": -2.8}, {"hydrogen_bonds_given_to_the_outer_waters": 0, "hydrogen_bonds_taken_from_them": 5, "ωB97M-V_charge_on_them_e": -0.25, "ωB97M-V_chemical_potential_less_that_with_no_outer_waters_kJ_per_mol": -12.7}]}, {"species": "[Fe(CN)₆]⁴⁻", "spin": "singlet", "spins_tried": ["quintet", "singlet"], "coordination_number": 6, "shape": "octahedral", "bonds_to_the_centre": [{"donor": "C of CN", "B3LYP-D4_lengths_Å": [1.946, 1.946, 1.946, 1.946, 1.946, 1.946], "ωB97M-V_bond_orders": [0.5, 0.5, 0.5, 0.5, 0.5, 0.5]}], "ωB97M-V_charges_e": {"Fe": 0.57, "CN, on average": -0.76}, "ωB97M-V_levels_eV": {"highest filled": -7.796, "lowest empty": 1.385}, "ωB97M-V_dipole_D": 0.0, "ωB97M-V_SMD_solvation_energy_kJ_per_mol": -2577.2, "B3LYP-D4_zero_point_energy_kJ_per_mol": 129.1, "symmetry_number": 24, "searched": {"relaxations by the learned potential": 4224, "constitutions ranked by DFT": 61, "forms that DFT began to relax": 30}, "B3LYP-D4_harmonic_wavenumbers_cm⁻¹": "82 84 84 96 98 100 113 114 114 337 339 341 343 346 346 378 379 380 473 474 475 500 500 503 569 570 570 2135 2135 2136 2143 2143 2180", "B3LYP-D4_atoms_Å": "Fe 0.000 0.000 0.000; C -0.016 1.463 -1.284; N -0.027 2.348 -2.061; C 0.618 1.222 1.383; N 0.993 1.963 2.219; C -1.846 0.397 0.473; N -2.963 0.638 0.758; C 0.017 -1.463 1.284; N 0.027 -2.348 2.061; C 1.845 -0.397 -0.473; N 2.963 -0.638 -0.758; C -0.617 -1.222 -1.383; N -0.993 -1.963 -2.219", "its_clusters_with_outer_waters": [{"hydrogen_bonds_given_to_the_outer_waters": 0, "hydrogen_bonds_taken_from_them": 11, "ωB97M-V_charge_on_them_e": -0.76, "B3LYP-D4_bonds_to_the_centre_Å": {"C of CN": [1.926, 1.927, 1.928, 1.93, 1.931, 1.94]}, "ωB97M-V_chemical_potential_less_that_with_no_outer_waters_kJ_per_mol": -54.3}], "the_first_cluster's_B3LYP-D4_atoms_Å": "Fe 0.000 0.000 0.000; C 0.035 1.537 -1.166; N 0.056 2.473 -1.879; C 0.878 1.011 1.388; N 1.440 1.589 2.244; C -1.723 0.533 0.690; N -2.765 0.827 1.149; C -0.041 -1.515 1.188; N -0.066 -2.407 1.957; C 1.730 -0.551 -0.647; N 2.800 -0.885 -1.006; C -0.868 -1.038 -1.391; N -1.391 -1.666 -2.234; O 2.608 3.231 4.170; H 3.360 2.721 4.506; H 2.197 2.644 3.487; O -1.805 -2.571 4.144; H -1.246 -2.571 4.936; H -1.166 -2.576 3.388; O 4.900 -1.705 -2.675; H 4.164 -1.413 -2.083; H 5.690 -1.652 -2.119; O 0.706 3.075 -4.572; H 0.938 4.015 -4.568; H 0.482 2.876 -3.632; O -3.084 -0.113 3.903; H -2.627 -0.985 3.980; H -2.918 0.187 2.984; O -5.802 -0.168 3.932; H -4.812 -0.186 4.000; H -6.092 0.410 4.654; O -0.421 5.261 -1.917; H -0.261 4.287 -1.915; H -0.735 5.450 -2.814; O 2.090 -2.571 3.899; H 2.598 -1.754 3.686; H 1.356 -2.569 3.249; O 4.881 -1.021 0.939; H 4.181 -1.003 0.245; H 5.128 -1.956 1.012; O -2.618 -3.184 -4.182; H -2.191 -2.642 -3.465; H -3.379 -3.603 -3.754; O -5.558 1.211 1.453; H -5.737 0.759 2.305; H -4.585 1.102 1.330; O 3.516 -0.258 3.245; H 2.831 0.364 2.924; H 4.015 -0.515 2.433"}], "run_times": ["a search by a learned potential (OrbMol-v2, with a cheap continuum), with single points by B3LYP-D4 in C-PCM water in PySCF, 4 runs (14 to 16 atoms): 141 to 248 s each on 16 vCPUs (AMD EPYC, Intel Xeon).", "relaxation of the likeliest forms by B3LYP-D4 in C-PCM water, in PySCF, 12 runs (11 to 14 atoms): 240 to 1,803 s each on 8 vCPUs (AMD EPYC, Intel Xeon).", "a search by a learned potential (OrbMol-v2, with a cheap continuum), with single points and forces by B3LYP-D4 in C-PCM water in PySCF, 8 runs (14 to 17 atoms): 161 to 614 s each on 16 vCPUs (AMD EPYC, Intel Xeon).", "a search by a learned potential (OrbMol-v2, with a cheap continuum and a closed-shell stand-in for the centre), with single points by B3LYP-D4 in C-PCM water in PySCF, 4 runs (14 to 16 atoms): 153 to 321 s each on 16 vCPUs (AMD EPYC, Intel Xeon).", "a search by a learned potential (OrbMol-v2, with a cheap continuum and a closed-shell stand-in for the centre), with single points and forces by B3LYP-D4 in C-PCM water in PySCF, 8 runs (14 to 16 atoms): 143 to 675 s each on 16 vCPUs (AMD EPYC, Intel Xeon).", "a search by a learned potential (OrbMol-v2, with a cheap continuum), with single points by B3LYP-D4 in C-PCM water in PySCF, 2 runs (2 to 3 atoms): 18 to 24 s each on 8 vCPUs (AMD EPYC).", "relaxation of the likeliest forms by B3LYP-D4 in C-PCM water, in PySCF, 2 runs (2 to 3 atoms): 17 to 29 s each on 4 vCPUs (AMD EPYC).", "vibrations by B3LYP-D4 in C-PCM water, in PySCF, 2 runs (2 to 3 atoms): 5 to 7 s each on 4 vCPUs (AMD EPYC).", "def2-TZVPD single points in PySCF, in four functionals in SMD water, and in ωB97M-V also in C-PCM and a vacuum, 23 runs (2 to 14 atoms): 11 to 1,071 s each on 4 vCPUs (AMD EPYC, Intel Xeon).", "vibrations by B3LYP-D4 in C-PCM water, in PySCF, 4 runs (11 to 14 atoms): 130 to 308 s each on 16 vCPUs (AMD EPYC, Intel Xeon).", "a search of outer waters by a learned potential (OrbMol-v2, with a cheap continuum), 5 runs (38 to 50 atoms): 283 to 750 s each on 32 vCPUs (AMD EPYC, Intel Xeon).", "relaxation with outer waters by B3LYP-D4 in C-PCM water, in PySCF, 7 runs (38 to 50 atoms): 224 to 3,948 s each on 16 vCPUs (AMD EPYC, Intel Xeon).", "a search of outer waters by a learned potential (OrbMol-v2, with a cheap continuum), with a closed-shell stand-in for the centre, 2 runs (49 to 50 atoms): 862 to 1,367 s each on 32 vCPUs (AMD EPYC).", "vibrations with outer waters by B3LYP-D4 in C-PCM water, in PySCF, 7 runs (38 to 50 atoms): 590 to 2,145 s each on 32 vCPUs (AMD EPYC, Intel Xeon).", "def2-TZVPD single points in PySCF, in three functionals in SMD water, 2 runs (49 to 50 atoms): 950 to 997 s each on 32 vCPUs (AMD EPYC).", "def2-TZVPD single points in PySCF, in three functionals in SMD water, 3 runs (38 atoms): 683 to 754 s each on 8 vCPUs (AMD EPYC)."]}